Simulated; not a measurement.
{"material": "amorphous Sn₃₅Zn₃₅In₃₀ oxide", "family": "amorphous oxide semiconductors", "design": {"base": "Zn", "second": "Sn", "second_percent": 35, "third": "In", "third_percent": 30, "fourth": null, "fourth_percent": 0}, "nominal_atomic_percent": {"In": 12.0, "O": 60.0, "Sn": 14.0, "Zn": 14.0}, "method": "One cell of this glass, which learned potentials quenched from the melt and DFT then relaxed. One cell's values scatter about the glass's. Springs kept the hot anions from pairing. So fast a quench leaves more disorder than a real glass has, and the composition may really crystallise or unmix. VASP then calculated the cells in r²SCAN+rVV10 at one k-point, without spin. A cell counts as relaxed if no force is over 0.15 eV/Å. A learned potential proposes how the ions follow a strain or a field, and directions in which it slides are pinned. That can leave one cell's modulus a fifth too high. The moduli are Voigt's averages, an upper bound. Neighbours are counted within 1.32 times the cation's usual distance to its three nearest anions, and their means are over the cations. The mean bond length averages each kind of bond's median. The formation energy is from the elements' crystals and molecules, whose runs had their own cutoff and k-meshes, with no correction. The electrons' responses are plain r²SCAN's. ε∞ is from our DFT code, by perturbation theory on a 3×3×3 mesh, with the cells as VASP had relaxed them. The ions' part of κ is VASP's, with Born charges from a finite field at one k-point. The spectrum is VASP's, of independent electrons on a 3×3×3 mesh, with the empty bands raised by HSE06's shift. Tauc's line is fitted where α is 30,000 to 200,000 per cm, and no gap is given where it ends well below the cells' lowest transitions. The index is at 633 nm, from our DFT code's ε∞, with that spectrum's dispersion.", "check_against_measurements": {"summary": "Against measurements on dense films and bulk glasses of oxides and oxynitrides, this method's mean error, and its root-mean-square error in a change, were: density 1% low and 5% (45 cases); Young's modulus 18% low and 21% (29 cases); index 1% high and 3% (34 cases); dielectric constant κ 3% low and 37% (76 cases); Tauc gap 13% low and 23% (31 cases, and 1 with no value). Over amorphous materials of all sorts, they were 1% high and 2% for 50 bond lengths, and 1% high and 13% for 53 coordination numbers. No formation energy or thermal conductivity was compared. Those cases had ε∞ from VASP's finite field at one k-point, so the index and κ with our DFT code's ε∞ haven't been compared with measurements.", "properties": {"density": {"bar": "met", "least_change_taken_as_resolved": "12%"}, "Young's modulus": {"bar": "missed, with an error in a change of 21% (23% among films), against a bar of 11% and 64% for predicting no change", "least_change_taken_as_resolved": "26%"}, "refractive index": {"bar": "missed, with an error in a change of 4.1% among films, against a bar of 3.5% and 19% for predicting no change", "least_change_taken_as_resolved": "7%"}, "dielectric constant κ": {"bar": "missed, with an error in a change of 37% (45% among films), against a bar of 15% and 90% for predicting no change", "least_change_taken_as_resolved": "57%"}, "mean bond length": {"bar": "missed, with an error in a change of 2.7% among films, against a bar of 2% and 22% for predicting no change", "least_change_taken_as_resolved": "4%"}, "mean coordination number": {"bar": "missed, with an error in a change of 13% (15% among films), against a bar of 10% and 69% for predicting no change", "least_change_taken_as_resolved": "17%"}}}, "atoms_in_the_cell": {"In": 12, "O": 60, "Sn": 14, "Zn": 14}, "density_g_per_cm3": 6.376, "youngs_modulus_gpa": 108.566, "mean_coordination": 5.275, "mean_bond_length_angstrom": 2.076, "formation_energy_ev_per_atom": -1.699, "static_dielectric_constant": 15.742, "refractive_index": 2.154, "bulk_modulus_gpa": 102.101, "shear_modulus_gpa": 41.037, "electronic_dielectric_constant": 4.366, "hse06_gap_between_levels_at_gamma_ev": 2.239, "failures": [], "structure_from_the_learned_potential": {"cubic_cell_side_angstrom": 10.89, "positions_angstrom": {"In": [[9.434, 7.212, 2.526], [1.088, 4.923, 3.144], [2.605, 7.173, 5.369], [5.349, 0.919, 0.199], [2.084, 3.157, 0.383], [10.724, 9.182, 10.433], [8.766, 10.533, 7.954], [5.25, 5.624, 6.842], [5.941, 7.219, 2.579], [7.851, 7.444, 10.386], [2.394, 6.269, 8.584], [10.551, 1.506, 1.527]], "O": [[6.174, 8.73, 4.003], [4.031, 2.161, 6.706], [0.445, 8.093, 8.641], [1.585, 0.963, 4.912], [8.669, 6.821, 8.651], [6.465, 3.724, 0.32], [4.149, 0.04, 4.076], [2.143, 10.839, 7.696], [3.613, 1.239, 1.324], [3.593, 4.121, 10.348], [9.164, 3.097, 5.071], [2.743, 1.716, 9.596], [1.209, 4.897, 1.135], [9.017, 2.757, 1.894], [4.094, 5.323, 5.041], [1.839, 9.389, 0.15], [9.98, 10.486, 1.117], [5.878, 5.076, 8.857], [7.682, 6.578, 3.838], [4.692, 10.398, 6.725], [0.162, 7.63, 1.153], [5.483, 1.936, 9.21], [10.228, 10.367, 6.346], [7.436, 9.582, 6.665], [7.145, 3.86, 3.379], [3.37, 4.603, 7.534], [6.971, 1.472, 5.142], [7.073, 4.503, 6.342], [3.666, 6.843, 10.118], [9.305, 7.077, 5.875], [1.475, 10.141, 2.869], [1.608, 9.066, 5.476], [9.627, 4.841, 6.952], [7.436, 1.022, 10.825], [6.035, 7.014, 0.407], [0.341, 2.246, 10.462], [8.573, 9.4, 9.977], [0.493, 2.599, 7.335], [6.469, 7.226, 6.298], [0.46, 5.426, 9.18], [8.866, 5.902, 0.8], [3.873, 2.796, 3.95], [1.414, 2.388, 2.279], [7.946, 8.331, 1.547], [1.905, 6.928, 3.408], [10.573, 10.769, 9.016], [8.139, 1.638, 8.047], [3.902, 7.475, 7.088], [9.472, 8.925, 3.887], [10.045, 1.015, 3.722], [4.216, 10.344, 9.894], [7.294, 0.438, 2.613], [10.041, 5.467, 3.562], [1.316, 6.366, 6.754], [8.743, 3.986, 9.466], [3.93, 8.316, 1.722], [1.334, 3.903, 4.906], [6.033, 8.438, 9.153], [5.89, 9.896, 0.99], [4.927, 5.432, 2.055]], "Sn": [[10.366, 6.62, 7.58], [4.681, 8.541, 10.685], [7.873, 8.286, 5.112], [8.147, 2.014, 3.584], [7.362, 2.63, 9.666], [0.07, 10.232, 4.455], [5.099, 5.261, 10.853], [5.608, 8.729, 7.261], [7.992, 10.267, 0.997], [1.929, 8.371, 1.94], [0.992, 1.299, 8.685], [8.688, 5.127, 5.067], [2.743, 1.187, 3.215], [3.108, 3.63, 5.702]], "Zn": [[10.374, 3.784, 8.455], [10.666, 5.655, 0.101], [5.23, 4.115, 3.416], [7.791, 5.181, 8.16], [0.1, 2.363, 5.358], [2.649, 0.145, 10.87], [7.734, 2.619, 6.47], [0.798, 9.454, 7.333], [4.012, 0.57, 8.244], [2.875, 10.545, 5.818], [5.675, 10.31, 3.053], [5.186, 1.099, 5.473], [7.948, 4.324, 1.537], [4.148, 3.237, 8.681]]}}, "structure_relaxed_by_dft": {"cubic_cell_side_angstrom": 10.858, "positions_angstrom": {"In": [[9.405, 7.183, 2.52], [1.083, 4.89, 3.119], [2.605, 7.152, 5.338], [5.345, 0.942, 0.219], [2.069, 3.157, 0.365], [10.7, 9.134, 10.402], [8.744, 10.494, 7.947], [5.233, 5.607, 6.831], [5.912, 7.199, 2.58], [7.819, 7.413, 10.345], [2.377, 6.274, 8.566], [10.511, 1.505, 1.508]], "O": [[6.136, 8.703, 4.017], [4.019, 2.159, 6.702], [0.466, 8.049, 8.618], [1.574, 0.968, 4.905], [8.649, 6.811, 8.608], [6.426, 3.69, 0.34], [4.119, 0.03, 4.063], [2.151, 10.79, 7.676], [3.599, 1.262, 1.323], [3.568, 4.133, 10.301], [9.136, 3.072, 5.057], [2.741, 1.725, 9.57], [1.204, 4.896, 1.111], [8.969, 2.75, 1.87], [4.098, 5.294, 5.013], [1.857, 9.346, 0.138], [9.964, 10.444, 1.116], [5.872, 5.075, 8.849], [7.648, 6.558, 3.824], [4.691, 10.371, 6.697], [0.162, 7.607, 1.152], [5.48, 1.936, 9.178], [10.197, 10.342, 6.333], [7.42, 9.565, 6.646], [7.129, 3.869, 3.397], [3.354, 4.607, 7.514], [6.949, 1.452, 5.124], [7.029, 4.471, 6.319], [3.648, 6.844, 10.092], [9.295, 7.056, 5.835], [1.477, 10.122, 2.85], [1.598, 9.036, 5.443], [9.587, 4.812, 6.921], [7.435, 1.011, 10.787], [6.016, 6.99, 0.413], [0.32, 2.246, 10.406], [8.55, 9.362, 9.944], [0.543, 2.605, 7.305], [6.479, 7.19, 6.305], [0.465, 5.393, 9.14], [8.829, 5.89, 0.792], [3.847, 2.784, 3.955], [1.397, 2.405, 2.27], [7.913, 8.301, 1.553], [1.905, 6.898, 3.388], [10.554, 10.725, 9.001], [8.143, 1.637, 8.038], [3.893, 7.464, 7.053], [9.439, 8.906, 3.869], [10.007, 1.005, 3.69], [4.215, 10.334, 9.875], [7.262, 0.441, 2.601], [10.0, 5.423, 3.534], [1.321, 6.342, 6.717], [8.73, 3.985, 9.462], [3.929, 8.292, 1.738], [1.312, 3.905, 4.896], [6.021, 8.418, 9.13], [5.871, 9.869, 0.992], [4.891, 5.412, 2.056]], "Sn": [[10.34, 6.589, 7.535], [4.665, 8.528, 10.658], [7.854, 8.267, 5.101], [8.12, 2.005, 3.571], [7.352, 2.626, 9.651], [0.064, 10.207, 4.439], [5.082, 5.243, 10.831], [5.601, 8.706, 7.237], [7.974, 10.227, 0.999], [1.93, 8.346, 1.936], [1.001, 1.282, 8.649], [8.634, 5.093, 5.03], [2.723, 1.19, 3.203], [3.073, 3.619, 5.703]], "Zn": [[10.348, 3.754, 8.433], [10.611, 5.619, 0.078], [5.201, 4.138, 3.461], [7.777, 5.161, 8.123], [0.094, 2.358, 5.345], [2.638, 0.151, 10.844], [7.707, 2.594, 6.462], [0.807, 9.409, 7.305], [4.025, 0.569, 8.222], [2.878, 10.504, 5.797], [5.645, 10.274, 3.043], [5.16, 1.108, 5.444], [7.911, 4.328, 1.547], [4.135, 3.228, 8.646]]}}, "run_times": ["r²SCAN response to a field in our DFT code, 4 runs (100 atoms): 30 to 35 s each on one H100."]}